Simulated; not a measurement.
{"formula": "CsYMo2O8", "space_group": "P2/c", "property": "surface energy and band edges", "of": {"face": "(1 0 1)", "termination": "O, with O at 0.30 Å and 2 O at 0.62 Å beneath it as cut"}, "method": {"name": "r²SCAN on a slab, with HSE06 for the band edges that are marked so", "program": "dft", "known_error": "In our tests on ten faces, ionisation energies were on average 0.4 eV off in HSE06 and 0.8 in r²SCAN, and up to 1.1 and 1.7 too low (MgO), and seven faces' affinities 0.3 and 0.4 eV off on average, and up to 0.9 and 1.2; the surface energy is untested."}, "notes": ["The band edges are the crystal's own, and leave out the face's states in the gap.", "The cut breaks 9.3 Cs–O (3.16 to 3.54 Å) and 6.2 Y–O (2.29 to 2.45 Å) bonds per nm², for the two new faces together.", "The slab is bare and stoichiometric. A learned potential (PET-OMat) chose its cut and starting positions, from which r²SCAN relaxed it, with its middle held. A reconstruction may have been missed.", "The remaining notes are on the crystal's structure and ground state.", "In a wide-gap oxide of Ti, V, Nb, Ta, Mo or W, the gap in r²SCAN is typically 0 to 15% below the measured edge of absorption, by our tests."], "structure": {"cell": {"a": 9.654, "b": 5.036, "c": 8.002, "beta": 93.01}, "sites": [["Cs", "2e", 0, 0.0602, 0.25], ["Y", "2f", 0.5, -0.0013, 0.25], ["Mo", "4g", 0.3064, 0.4783, 0.4874], ["O", "4g", 0.1421, 0.3883, 0.9746], ["O", "4g", 0.3161, 0.26, 0.3137], ["O", "4g", 0.3157, 0.2632, 0.6637], ["O", "4g", 0.434, 0.2503, 0.9959]], "relaxed_in": "r²SCAN", "starting_structure": "a calculated one from the Materials Project", "slab": {"atoms": 72, "thickness_A": 18.0, "surface_cell": {"a": 5.04, "b": 12.86, "gamma": 90.0}}}, "values": {"surface_energy_J_per_m2": 0.39, "ionisation_energy_eV": 7.81, "electron_affinity_eV": 3.88, "ionisation_energy_hse06_eV": 8.61, "electron_affinity_hse06_eV": 3.58, "gap_at_face_eV": 3.65, "filled_surface_states_above_valence_top_eV": 0.29, "tensile_surface_stress_averaged_over_directions_N_per_m": 0.4, "outer_atoms_move_out_from_slab_middle_A": {"O": 0.41}}, "ground_state": {"method": "r²SCAN", "program": "dft", "energy_above_hull_meV_per_atom": 0, "magnetic_order": "none"}, "run_times": {"this_property": ["The learned potential PET-OMat, first guess at the structure, which DFT may not use (24 atoms): 10 s on 4 vCPUs (AMD EPYC).", "The learned potential PET-OMat, screening and relaxations of candidate slabs, 3 runs (at most 128 atoms): from 2.2 min (1 face) to 12 min (15 faces) on 16 vCPUs (Intel Xeon), summing to 18 min.", "r²SCAN relaxation in a fixed cell, 6 runs (cell with vacuum): from 33 s (48 atoms, 8 k-points, 6 steps) to 2.4 min (72 atoms, 8 k-points, 8 steps) on 16 vCPUs, summing to 5.8 min.", "r²SCAN single point, 10 runs: from 10 s (48 atoms, 18 k-points) to 62 s (72 atoms, 8 k-points, cell with vacuum) on 16 vCPUs, summing to 4.5 min.", "r²SCAN single point, 2 runs (24 atoms): 15 s (40 k-points) and 15 s (32 k-points) on 4 vCPUs (AMD EPYC).", "r²SCAN single point with band energies, 3 runs (cell with vacuum): from 63 s (72 atoms, 8 k-points, bands at 22 k-points) to 2.2 min (144 atoms, 6 k-points, bands at 14 k-points) on 16 vCPUs (AMD EPYC), summing to 4.6 min.", "r²SCAN single point with band energies, 2 runs (24 atoms, bands at 1 k-point): 6 s (18 k-points) and 7 s (24 k-points) on 4 vCPUs (AMD EPYC).", "HSE06 single point with band energies (24 atoms, 18 k-points, bands at 2 k-points): 24 s on 16 vCPUs (AMD EPYC).", "HSE06 single point, 3 runs (cell with vacuum): from 48 s (48 atoms, 3 k-points) to 3.0 min (96 atoms, 4 k-points) on 16 vCPUs (AMD EPYC), summing to 4.8 min.", "Together these used 10 vCPU-hours.", "These runs were for 3 cuts of its faces together."]}}